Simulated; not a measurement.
{"formula": "EuIBr", "space_group": "Pnma", "property": "dielectric response", "method": {"name": "r²SCAN+rVV10 finite displacements for the vibrations and the Born charges, by forces and Berry phases, and HSE06 perturbation theory for the electronic permittivity, at 0 K, in its magnetic order", "program": "dft", "known_error": "In our tests of this method on magnetic insulators in which HSE06 gave a value, most of them with a U, the electronic permittivity was typically 5% from the measured one (12 crystals, whose mean errors reached 10%), and the static one typically 7% (15, many measured at room temperature, whose mean errors reached 21%)."}, "notes": ["Perturbation theory here doesn't take r²SCAN with spin, so the electronic permittivity is HSE06's, on the same structure. In our tests HSE06's electronic permittivity was 5% below the measured one in MnO, but 20 and 51% above it in two compounds of Eu.", "The indices and the reflectance, at normal incidence, hold well below the gap and above the vibrations, and the polarisability is by Clausius and Mossotti's relation. A single permittivity is a mean over directions, and the single index and the reflectance follow from the mean electronic permittivity. The principal indices are listed lowest first, and the birefringence is their spread.", "Tensors have x along a and y in the plane of a and b, and a Born tensor is that of the atom at its site's listed position, with a row for each direction of the field.", "The listed frequencies are harmonic, at Γ and transverse, with each degenerate set given once. Stability away from Γ wasn't calculated.", "The values leave out spin–orbit coupling.", "The remaining notes are on the crystal's structure and ground state.", "r²SCAN can make the volume of a compound of divalent Eu 5% too small.", "r²SCAN puts europium's filled 4f states too high, so the real gap may be much wider than r²SCAN's.", "With spin–orbit coupling a gap in r²SCAN+rVV10 is usually too narrow, so it needn't be nearer the real one than the gap without.", "r²SCAN+rVV10 can choose the wrong magnetic order, or give one to a crystal that really has none."], "caution": "Some of these results are doubtful; see the notes after them.", "structure": {"cell": {"a": 8.339, "b": 4.743, "c": 9.686}, "sites": [["Eu", "4c", 0.2265, 0.25, 0.1291], ["I", "4c", 0.4734, 0.25, 0.8327], ["Br", "4c", 0.3554, 0.25, 0.4356]], "relaxed_in": "r²SCAN+rVV10", "starting_structure": "a measured one from the Crystallography Open Database"}, "values": {"static_permittivity": 10.2, "electronic_permittivity": 4.37, "ionic_permittivity": 5.8, "refractive_index": 2.09, "principal_refractive_indices": [2.088, 2.09, 2.093], "birefringence": 0.005, "reflectance_below_the_gap": 0.125, "electronic_polarisability_Å3_per_formula_unit": 12.1, "static_permittivity_tensor": [[10.6, 0, 0], [0, 9.89, 0], [0, 0, 9.97]], "electronic_permittivity_tensor": [[4.36, 0, 0], [0, 4.38, 0], [0, 0, 4.37]], "born_charges_e": [{"site": "Eu", "mean": 2.68, "tensor": [[2.66, 0, -0.03], [0, 2.7, 0], [0.05, 0, 2.68]]}, {"site": "I", "mean": -1.28, "tensor": [[-1.33, 0, -0.12], [0, -1.4, 0], [-0.15, 0, -1.11]]}, {"site": "Br", "mean": -1.4, "tensor": [[-1.33, 0, 0.09], [0, -1.29, 0], [0.13, 0, -1.57]]}], "infrared_active_frequencies_cm-1": [55, 61, 74, 76, 79, 81, 86, 107, 111, 115, 129, 133], "permittivity_that_each_adds": [0.1, 0.02, 0.81, 1.57, 1.4, 0.51, 0.28, 0.16, 0.08, 0.44, 0.36, 0.07], "other_optical_frequencies_cm-1": [45, 51, 54, 57, 60, 68, 71, 74, 75, 79, 80, 83, 91, 99, 111, 116, 121, 130, 130, 131, 131], "highest_polar_longitudinal_frequency_cm-1": 153}, "ground_state": {"method": "r²SCAN+rVV10", "program": "dft", "energy_above_hull_meV_per_atom": 0, "magnetic_order": "ferromagnetic"}, "notes_on_the_results": {"notes": ["Of the 5.80 that the ions add to the mean permittivity, 1.57 comes from the vibration at 76 cm⁻¹ (kinetic energy 67% Eu and 28% I), 1.40 from that at 79 cm⁻¹ (58% I and 41% Eu) and 0.81 from that at 74 cm⁻¹ (50% Eu and 48% I). The polar vibrations' mean frequency, weighted by what each adds and taken over inverse squares, is 82 cm⁻¹.", "The lowest optical vibration's kinetic energy is 85% Eu, and the highest one's 78% Br, 12% Eu and 10% I.", "Where the gap without exact exchange is narrow or closed, as it is here, HSE06's electronic permittivity can be far off.", "The structure's symmetry forbids piezoelectricity.", "For comparison, the crystal was relaxed again and calculated wholly in PBEsol, with a U of 8.8 eV on Eu, without dispersion forces. Its volume there is 1.7% smaller. Its gap on the k-mesh is then 2.96 eV. That gives a mean electronic permittivity of 4.87 and a static one of 11.4, with the lowest vibration at 44 cm⁻¹. That relaxation, and any run in PBEsol with phonons or Berry phases, count in this record's times, but not in its values."]}, "run_times": {"this_property": ["r²SCAN+rVV10 finite-difference Γ-point phonons with their ground state (12 atoms, 60 k-points, spin-polarised): 2.8 min on 16 vCPUs (AMD EPYC).", "r²SCAN+rVV10 single point with Berry-phase polarisation, 13 runs (12 atoms, 160 k-points, spin-polarised): 21 to 55 s each on 16 vCPUs (AMD EPYC), summing to 9.1 min.", "HSE06 single point (12 atoms, 24 k-points, spin-polarised): 80 s on 16 vCPUs (AMD EPYC).", "HSE06 DFPT permittivity and Born charges with their ground state (12 atoms, 24 k-points, further k-points of its own for the field's response, spin-polarised): 8.3 min on 32 vCPUs (AMD EPYC).", "PBEsol+U single point, 2 runs (12 atoms, spin-polarised): 18 s (45 k-points) and 40 s (108 k-points) on 4 vCPUs (AMD EPYC).", "PBEsol+U relaxation (12 atoms, 45 k-points, spin-polarised, 5 steps): 16 s on 16 vCPUs (AMD EPYC).", "PBEsol+U single point with band energies (12 atoms, 108 k-points, bands at 54 k-points, spin-polarised): 25 s on 16 vCPUs (AMD EPYC).", "PBEsol+U single point with band energies (12 atoms, 108 k-points, bands at 14 k-points, spin-polarised): 33 s on 4 vCPUs (AMD EPYC).", "PBEsol+U DFPT Γ-point phonons, permittivity and Born charges with their ground state (12 atoms, 54 k-points, further k-points of its own for the field's response, spin-polarised): 1.8 min on 16 vCPUs (AMD EPYC).", "Together these used 8.7 vCPU-hours."]}}